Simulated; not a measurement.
{"formula": "BaHf2F11", "space_group": "Ibam", "property": "phonon spectrum", "method": {"name": "harmonic phonons by finite displacements in r²SCAN", "program": "Our DFT code for the forces and phonopy 4.13 for the interpolation, with our own scripts for the force constants and sums", "known_error": "In our tests of r²SCAN, 11 of 136 crystals with a measured structure had an imaginary mode, and in 7 crystals whose lowest mode was at 20i to 73i cm⁻¹, VASP's lay within 9 cm⁻¹ of it."}, "notes": ["The force constants are from frozen waves at 5 distinct wavevectors, on a superlattice that is at least 15 Å across. The softest waves were calculated again with more k-points.", "The electrons are smeared by 0.15 eV, which weakens any anomaly that comes from the Fermi surface.", "The zone's boundary is listed only where a wave doubles the cell.", "The k-points can move a metal's low modes far: in our tests a denser mesh raised one by half in one metal, and made a large imaginary one real in another.", "The spectrum is that of this magnetic state, and weak moments that the real metal lacks could hide an instability.", "The dispersion's lines are in the reciprocal axes of the conventional cell, and run from Γ up to the wave that doubles the primitive cell. A point with * is interpolated, which is least sure for the lowest branches, and can make a real mode imaginary.", "A negative frequency is an imaginary one.", "Wavevectors q are in the reciprocal axes of the conventional cell.", "The values leave out spin–orbit coupling.", "The remaining notes are on the crystal's structure and ground state.", "r²SCAN can give a metal moments that are too large, or that the real one lacks, and can choose the wrong order."], "caution": "Some of these results are doubtful; see the notes after them.", "values": {"has_imaginary_modes": true, "most_imaginary_frequency_cm-1": -58, "most_imaginary_at": "q = (0, 0, 1)", "highest_frequency_cm-1": 603, "optical_frequencies_at_gamma_cm-1": [-43, -33, -13, 6, 40, 45, 48, 48, 52, 53, 55, 63, 66, 66, 71, 75, 84, 88, 89, 90, 91, 97, 98, 100, 104, 108, 109, 113, 113, 121, 127, 131, 139, 153, 156, 164, 167, 168, 170, 171, 172, 179, 184, 189, 190, 199, 203, 205, 210, 212, 219, 236, 240, 270, 286, 294, 307, 309, 313, 374, 389, 399, 414, 433, 434, 434, 438, 440, 442, 443, 450, 450, 453, 454, 456, 461, 470, 562, 562, 576, 603], "frequencies_at_zone_boundary_cm-1": {"q = (0, 0, 1)": [-58, -29, 19, 26, 29, 29, 30, 33, 39, 47, 51, 55, 58, 60, 68, 69, 74, 78, 80, 85, 86, 90, 92, 93, 93, 96, 96, 104, 105, 105, 119, 120, 123, 130, 131, 137, 155, 157, 161, 167, 168, 170, 171, 173, 174, 185, 189, 189, 201, 202, 204, 209, 211, 214, 236, 243, 272, 284, 294, 307, 309, 314, 375, 399, 402, 412, 436, 436, 437, 441, 443, 448, 449, 449, 450, 454, 456, 456, 457, 461, 540, 562, 576, 603], "q = (1/2, 1/2, 0)": [-45, -31, -23, 3, 15, 39, 39, 39, 40, 41, 46, 50, 52, 54, 60, 71, 81, 82, 84, 84, 87, 90, 94, 99, 100, 100, 103, 104, 108, 111, 114, 122, 123, 126, 127, 127, 129, 133, 140, 143, 167, 168, 168, 170, 172, 177, 190, 194, 203, 204, 215, 216, 217, 218, 268, 269, 279, 280, 283, 284, 320, 323, 384, 388, 397, 399, 434, 435, 437, 441, 442, 443, 444, 450, 450, 452, 453, 458, 459, 465, 560, 561, 583, 591], "q = (0, 1/2, 1/2)": [-43, -43, 17, 17, 26, 26, 40, 40, 48, 48, 50, 50, 61, 61, 65, 65, 73, 73, 78, 78, 85, 85, 94, 94, 97, 97, 102, 102, 107, 107, 113, 113, 119, 119, 130, 130, 159, 159, 160, 160, 168, 168, 171, 171, 183, 183, 195, 195, 201, 201, 204, 204, 228, 228, 229, 229, 272, 272, 301, 301, 316, 316, 381, 381, 409, 409, 436, 436, 437, 437, 440, 440, 448, 448, 453, 453, 455, 455, 463, 463, 553, 553, 593, 593], "q = (1/2, 0, 1/2)": [-36, -36, -28, -28, 30, 30, 40, 40, 48, 48, 56, 56, 60, 60, 67, 67, 73, 73, 84, 84, 91, 91, 93, 93, 96, 96, 102, 102, 110, 110, 112, 112, 127, 127, 128, 128, 132, 132, 140, 140, 167, 167, 171, 171, 174, 174, 189, 189, 203, 203, 217, 217, 222, 222, 267, 267, 280, 280, 282, 282, 323, 323, 383, 383, 401, 401, 436, 436, 437, 437, 442, 442, 448, 448, 452, 452, 457, 457, 459, 459, 562, 562, 586, 586]}, "dispersion_cm-1": {"(ζ, 0, 0)": {"ζ = 0": [-43, -33, -13, 0, 0, 0, 6, 40, 45, 48, 48, 52, 53, 55, 63, 66, 67, 71, 75, 84, 88, 89, 90, 91, 97, 98, 100, 104, 108, 109, 113, 113, 121, 127, 131, 139, 153, 156, 164, 167, 168, 170, 171, 172, 179, 184, 189, 190, 199, 203, 205, 210, 212, 219, 236, 240, 270, 286, 294, 307, 309, 313, 374, 389, 399, 414, 433, 434, 434, 438, 440, 442, 443, 450, 450, 453, 454, 455, 461, 470, 562, 562, 576, 603], "ζ = 1/2*": [-45, -41, -23, 6, 33, 35, 41, 42, 45, 49, 54, 56, 57, 64, 65, 66, 69, 75, 80, 88, 91, 92, 94, 94, 96, 97, 102, 103, 107, 109, 113, 115, 124, 127, 128, 130, 132, 133, 138, 142, 167, 167, 169, 171, 174, 175, 188, 190, 203, 203, 216, 217, 221, 222, 267, 267, 280, 280, 281, 283, 323, 323, 382, 384, 398, 404, 434, 436, 437, 439, 440, 441, 448, 450, 452, 453, 453, 457, 457, 465, 560, 563, 583, 589], "ζ = 1": [-58, -29, 19, 26, 29, 29, 30, 33, 39, 47, 51, 55, 58, 60, 68, 69, 74, 78, 80, 85, 86, 90, 92, 93, 93, 96, 96, 104, 105, 105, 119, 120, 123, 130, 131, 137, 155, 157, 161, 167, 168, 170, 171, 173, 174, 185, 189, 189, 201, 202, 204, 209, 211, 214, 236, 243, 272, 284, 294, 307, 309, 314, 375, 399, 402, 412, 436, 436, 437, 441, 443, 448, 449, 449, 450, 454, 456, 456, 457, 461, 540, 562, 576, 603]}, "(0, ζ, 0)": {"ζ = 0": [-43, -33, -13, 0, 0, 0, 6, 40, 45, 48, 48, 52, 53, 55, 63, 66, 67, 71, 75, 84, 88, 89, 90, 91, 97, 98, 100, 104, 108, 109, 113, 113, 121, 127, 131, 139, 153, 156, 164, 167, 168, 170, 171, 172, 179, 184, 189, 190, 199, 203, 205, 210, 212, 219, 236, 240, 270, 286, 294, 307, 309, 313, 374, 389, 399, 414, 433, 434, 434, 438, 440, 442, 443, 450, 450, 453, 454, 455, 461, 470, 562, 562, 576, 603], "ζ = 1/2*": [-52, -29, -16, 22, 27, 30, 41, 45, 47, 49, 49, 54, 56, 59, 62, 67, 70, 72, 79, 79, 88, 91, 92, 93, 93, 97, 101, 103, 106, 111, 111, 114, 115, 122, 130, 131, 157, 160, 160, 161, 167, 168, 170, 173, 183, 183, 192, 197, 201, 202, 204, 205, 228, 229, 229, 229, 272, 272, 301, 301, 315, 316, 379, 382, 407, 411, 434, 435, 437, 439, 440, 440, 448, 449, 452, 452, 454, 458, 462, 465, 548, 557, 593, 594], "ζ = 1": [-58, -29, 19, 26, 29, 29, 30, 33, 39, 47, 51, 55, 58, 60, 68, 69, 74, 78, 80, 85, 86, 90, 92, 93, 93, 96, 96, 104, 105, 105, 119, 120, 123, 130, 131, 137, 155, 157, 161, 167, 168, 170, 171, 173, 174, 185, 189, 189, 201, 202, 204, 209, 211, 214, 236, 243, 272, 284, 294, 307, 309, 314, 375, 399, 402, 412, 436, 436, 437, 441, 443, 448, 449, 449, 450, 454, 456, 456, 457, 461, 540, 562, 576, 603]}, "(0, 0, ζ)": {"ζ = 0": [-43, -33, -13, 0, 0, 0, 6, 40, 45, 48, 48, 52, 53, 55, 63, 66, 67, 71, 75, 84, 88, 89, 90, 91, 97, 98, 100, 104, 108, 109, 113, 113, 121, 127, 131, 139, 153, 156, 164, 167, 168, 170, 171, 172, 179, 184, 189, 190, 199, 203, 205, 210, 212, 219, 236, 240, 270, 286, 294, 307, 309, 313, 374, 389, 399, 414, 433, 434, 434, 438, 440, 442, 443, 450, 450, 453, 454, 455, 461, 470, 562, 562, 576, 603], "ζ = 1/2*": [-47, -37, 8, 20, 21, 28, 31, 38, 38, 40, 53, 55, 56, 62, 62, 66, 69, 70, 82, 82, 84, 88, 89, 93, 98, 99, 101, 102, 105, 108, 115, 117, 124, 126, 131, 139, 154, 157, 163, 168, 168, 170, 171, 172, 176, 185, 189, 189, 201, 203, 203, 209, 212, 217, 236, 242, 271, 285, 294, 307, 309, 314, 375, 394, 401, 413, 435, 435, 437, 441, 443, 443, 444, 449, 450, 451, 454, 456, 461, 465, 552, 562, 576, 603], "ζ = 1": [-58, -29, 19, 26, 29, 29, 30, 33, 39, 47, 51, 55, 58, 60, 68, 69, 74, 78, 80, 85, 86, 90, 92, 93, 93, 96, 96, 104, 105, 105, 119, 120, 123, 130, 131, 137, 155, 157, 161, 167, 168, 170, 171, 173, 174, 185, 189, 189, 201, 202, 204, 209, 211, 214, 236, 243, 272, 284, 294, 307, 309, 314, 375, 399, 402, 412, 436, 436, 437, 441, 443, 448, 449, 449, 450, 454, 456, 456, 457, 461, 540, 562, 576, 603]}}, "density_of_states": {"bin_width_cm-1": 40, "percent_of_modes": [5, 13, 17, 9, 10, 8, 3, 5, 1, 3, 7, 12, 0, 1, 3, 0], "percent_imaginary": 3.9}, "mean_frequency_cm-1": null, "zero_point_energy_meV_per_atom": null, "vibrational_entropy_J_per_K_mol_atoms": null, "isochoric_heat_capacity_J_per_K_mol_atoms": null}, "structure": {"cell": {"a": 7.806, "b": 10.411, "c": 12.194}, "sites": [["Ba", "4a", 0, 0, 0.25], ["Hf", "8j", 0.1269, 0.3214, 0], ["F", "4d", 0.5, 0, 0], ["F", "8j", 0.1351, 0.718, 0], ["F", "16k", 0.1002, 0.1945, 0.1234], ["F", "16k", 0.2471, 0.0813, 0.3833]], "relaxed_in": "r²SCAN", "starting_structure": "a calculated one from the Alexandria database"}, "ground_state": {"method": "r²SCAN", "program": "our DFT code", "energy_above_hull_meV_per_atom": 106, "magnetic_order": "ferromagnetic", "kind_of_order_is_decided_in_this_method": false}, "notes_on_the_results": {"notes": ["There are imaginary modes at 5 of the 5 wavevectors that were calculated. The lowest calculated mode is 58i cm⁻¹ at the zone-boundary point q = (0, 0, 1). It has 93% of its kinetic energy on F. F moves furthest. So in r²SCAN the crystal would distort at 0 K, but that functional can invent such a mode in a magnetic metal. In our test it gave a stable ferromagnet (hcp Co) a mode of about 250i cm⁻¹ in two codes, where PBEsol has a real one at 266 cm⁻¹.", "The sums over the modes don't count as values, since they need every mode to be real. With every imaginary mode, which is 3.9% of all, taken as a real one of the same size, the sums over the zone give a mean frequency of 219 cm⁻¹, a zero-point energy of 40.7 meV per atom, and at 298 K an entropy of 33.6 and a heat capacity of 22.0 J/(K·mol of atoms). The lowest gap in the spectrum runs from 323 to 374 cm⁻¹.", "It's calculated as a metal, without LO–TO splitting, so if the real crystal has a gap, the top of each band of modes may be too low.", "The forces are those of its calculated ferromagnetic order at 0 K.", "The remaining notes are on the crystal's structure and ground state.", "The magnetic order is undecided, since a rougher run with opposed spins, which are slight within the atomic spheres, ended near or below parallel spins and wasn't followed up.", "The ground state's Fermi level lies about 0.1 eV below a gap of about 7.5 eV, with 2 holes between them for every 28 atoms. The crystal's carriers and moments are those of holes in its anions' p bands. A functional without exact exchange spreads such holes too far, and so can a hybrid on the same symmetric structure. A real crystal would probably trap them, on single anions or in bonds between two, and not be a magnetic metal."]}, "run_times": {"this_property": ["Our DFT code, r²SCAN single point, 216 runs (spin-polarised): from 78 s (28 atoms, 128 k-points) to 20 min (56 atoms, 128 k-points) on 16 vCPUs (Intel Xeon), summing to 26 h.", "phonopy, phonon spectrum and thermal properties from given force constants (28 atoms): 2 s on 4 vCPUs (AMD EPYC).", "phonopy, phonon density of states from given force constants (28 atoms): 2 s on 4 vCPUs (AMD EPYC).", "phonopy, phonon dispersion from given force constants (28 atoms): 2 s on 4 vCPUs (AMD EPYC).", "Together these used 415 vCPU-hours."]}}